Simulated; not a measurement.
{"formula": "GaAl3N4", "space_group": "Cm", "property": "point defect", "of": {"defect": "Al on Ga's site"}, "method": {"name": "HSE06 supercell at one k-point, with the atoms held where r²SCAN left them after a search in PBEsol, and corrected for its size", "program": "VASP 6.6.1, with our DFT code for the band gap and the permittivities, and pydefect 0.10.1 for the correction", "known_error": "This sort of defect wasn't checked systematically, but donors' levels deeper than 0.1 eV were 0.3 eV from measured ones on average, and anion vacancies' 0.5 eV."}, "notes": ["Charges from +2 to −2 were calculated, in a supercell of 64 atoms whose images lie 9.7 Å apart. There, at one mean-value k-point, away from Γ, VASP relaxed 13 defect structures with PBEsol, and then, with r²SCAN, the best at each charge that the defect held. A relaxation stops, often at its first step in the second functional, once it is predicted to gain under 4 meV more in the first or 8 meV in the second, and that gain is counted. One that runs out of steps may have up to 50 meV left. The size correction (after Kumagai and Oba) uses a static permittivity of 8.1 to 9.4 by axis.", "VASP then ran HSE06 on one of the defect's structures and on the perfect cell, with the atoms held. Those are the states that were stable in r²SCAN or might become so, and the hybrid hasn't tested any other charge. The valence-band top is the perfect cell's highest level, moved by r²SCAN's step from its k-point to the true top, and the gap of 4.9 eV is HSE06's by our DFT code.", "An electron that might trap itself beside it wasn't sought. Only the nearest neighbours are listed, so longer bonds may be left out.", "The remaining notes are on the crystal's structure and ground state.", "The gap in r²SCAN is typically 20 to 30% too narrow, by our tests."], "caution": "Some of these results are doubtful; see the notes after them.", "values": {"host_band_gap_eV": 4.89, "stable_charges": [0], "transition_levels": []}, "structure": {"cell": {"a": 11.437, "b": 3.125, "c": 5.41, "beta": 118.23}, "sites": [["Ga", "2a", 0, 0, 0], ["Al", "2a", 0.2479, 0, 0.5825], ["Al", "2a", 0.4992, 0, 0.4999], ["Al", "2a", 0.7503, 0, 0.0836], ["N", "2a", 0.1937, 0, 0.1936], ["N", "2a", 0.4357, 0, 0.7633], ["N", "2a", 0.6886, 0, 0.6899], ["N", "2a", 0.9389, 0, 0.2791]], "relaxed_in": "r²SCAN", "starting_structure": "an ordered model of a disordered alloy, made by putting other elements into a structure from the Materials Project or the Crystallography Open Database and relaxing it with the learned potential PET-OMat"}, "ground_state": {"method": "r²SCAN", "program": "our DFT code", "energy_above_hull_meV_per_atom": 5, "magnetic_order": "none"}, "notes_on_the_results": {"notes": ["The defect is neutral at every Fermi level, with no level found in the gap. No positive state was found to be stable in the gap. No negative state was found to be stable in the gap.", "Counting from the valence-band top, the study from r²SCAN's energies, in the same gap, has no level in the gap.", "At a charge of 0, it has 4 N at 1.89 Å, where Ga had 4 N at 1.94 Å.", "HSE06 often makes so wide a gap too narrow, by a few tenths of an eV or, in the widest, by over 2 eV, so levels may lie further from one edge or both than is given, and one just inside the true gap may be missed.", "Another form of this crystal is 3 meV per atom lower, so this one may be unstable to a distortion that this supercell can't hold."]}, "run_times": {"this_property": ["Our DFT code, r²SCAN single point (8 atoms, 120 k-points): 4 s on 4 vCPUs (Intel Xeon 6975P-C).", "Our DFT code, HSE06 single point (8 atoms, 72 k-points): 10 s on 16 vCPUs (AMD EPYC).", "Our DFT code, r²SCAN single point with band energies (8 atoms, 243 k-points, bands at 4 k-points): 7 s on 4 vCPUs (AMD EPYC 9R45).", "Our DFT code, r²SCAN DFPT Γ-point phonons, permittivity and Born charges with their ground state (8 atoms, 120 k-points, further k-points of its own for the field's response): 43 s on 4 vCPUs (Intel Xeon Platinum 8488C).", "pydefect, finite-size charge corrections, 14 runs: 2 to 3 s each on 4 vCPUs (AMD EPYC), summing to 29 s.", "Its runs, timed or not, include those on the perfect crystal, and the semilocal search for the defect's structures."]}}